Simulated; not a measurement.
{"material": "BaAl2Si2", "space_group": "I4/mmm (139)", "method": "Plane-wave PAW DFT in our DFT code, on a perfect, fully ordered crystal, which may really be disordered, or stable only at another pressure or temperature. The main method, r²SCAN, relaxed it at 0 K within its space group, and searched its primitive cell for a lower electronic or magnetic state. Its Fermi surface is in r²SCAN, PBEsol, LAK (the meta-GGA of Lebeda, Aschebrock and Kümmel), HSE06 and r²SCAN with spin–orbit coupling, all from that structure and any moments, with no further search. Spin–orbit coupling is left out unless it's named. The interpolated bands were cut into sheets at a row of energies, for a thermal mean at 295 K, and Chambers's formula was summed over the electrons' semiclassical orbits on them, without magnetic breakdown. Except in any section on phonons, the scattering isn't calculated. Every state is assumed to have either the same mean free path λ or the same relaxation time, whose size then cancels from the weak-field Hall coefficient.", "definitions": "The Hall tensor R is that of E = (R B) × J, and is negative for electrons. Its mean is a third of its trace. The Hall density is 1/|eR|, from that mean, and counts the carriers only for a single round pocket. ρλ is the resistivity times an equal path, and its mean is that of the mean conductivity. The Hall mobility is the size of the mean R over the mean resistivity, so in an anisotropic metal it mixes directions. It's left out where the anisotropy is extreme, or puts it above the mobility for every choice of axes. The ballistic conductance is per area of the named plane. x lies along a, y in the plane of a and b, and z at right angles to both.", "tests": "Our tests, as shares of a Hall tensor's largest component (or of 0.5e-10 m³/C, if that is more), for assumed scattering: in the main method, finer meshes and sheets moved about 4,000 metals' tensors at 0 K by a median 0.3%, about one in 100 by over 10%, and the worst by 56%. Our own sum over the triangles stands in for the orbits where the usual sheets failed, where ρλ differs over tenfold between directions, or where the tensors at 0 and 295 K lie very far apart. In PBEsol, VASP with BoltzTraP2 repeated 131 cells of up to 8 atoms within a median 2.5% for equal paths and 5% for equal times, though a tenth were over about 20% off, and the worst 73%. The finer settings moved the mean transverse magnetoresistance at 100 T nm by a median 0.3% of itself and up to 20%, where it's over 0.001%. HSE06's k-mesh is twice as coarse as the others', and neither it nor the phonons' meshes were tested.", "lab_check": "Our Hall coefficients missed their lab check, which was fixed beforehand for equal paths. In 15 nonmagnetic compounds at room temperature, two of them silicides and none an aluminide, the main method's differed from the measured ones by a median 59%, with one sign wrong, and 5 of 14 elements' signs were wrong too. For equal times the compounds' differed by 57%, with no sign wrong. With the phonons' own scattering they differed by 39%, with no sign wrong, in the 14 that gave a value. Most of the measurements are of films or were read off figures, and three doubtful ones were left out. Other studies of three of our worst misses, which we looked for only afterwards, differ from those used by up to tenfold and lie nearer to ours, so these figures may overstate our errors up to twofold.", "series": ["Crystals in I4/mmm with 1 Ba, 2 Si and 2 X in the primitive cell: Hall coefficients"], "doubts": ["Some of these results are doubtful; see the notes after them."], "with_the_phonons'_scattering": "Its phonons weren't calculated, so its stability is unchecked too.", "Hall_coefficient_at_295_K_for_assumed_scattering_1e-10_m3_C": {"r²SCAN": {"equal_mean_free_paths": {"field along a": 13.8, "field along c": 3.52, "mean": 10.4}, "equal_relaxation_times": {"field along a": 5.41, "field along c": -4.23, "mean": 2.2}}, "PBEsol": {"equal_mean_free_paths": {"field along a": 7.98, "field along c": 8.61, "mean": 8.19}, "equal_relaxation_times": {"field along a": 0.559, "field along c": 2.4, "mean": 1.17}}, "LAK": {"equal_mean_free_paths": {"field along a": 17.5, "field along c": -0.132, "mean": 11.6}, "equal_relaxation_times": {"field along a": 9.69, "field along c": -5.86, "mean": 4.51}}, "HSE06": {"equal_mean_free_paths": {"field along a": 16.7, "field along c": 0.178, "mean": 11.2}, "equal_relaxation_times": {"field along a": 8.88, "field along c": -6.91, "mean": 3.62}}, "r²SCAN with spin–orbit coupling": {"equal_mean_free_paths": {"field along a": 13.6, "field along c": 0.183, "mean": 9.13}, "equal_relaxation_times": {"field along a": 5.29, "field along c": -5.52, "mean": 1.69}}}, "its_mean_for_equal_paths": {"sign": "All 5 methods with a value have it positive, though they share that assumption.", "range_across_methods_1e-10_m3_C": 3.41, "as_percent_of_their_mean_size": 34.0}, "from_that_mean": {"r²SCAN": {"sign": "as of holes", "Hall_density_1e22_per_cm3": 0.603, "Hall_density_per_atom": 0.139, "Hall_mobility_for_each_nm_of_path_cm2_V_s": 2.65}, "PBEsol": {"sign": "as of holes", "Hall_density_1e22_per_cm3": 0.762, "Hall_density_per_atom": 0.176, "Hall_mobility_for_each_nm_of_path_cm2_V_s": 2.57}, "LAK": {"sign": "as of holes", "Hall_density_1e22_per_cm3": 0.538, "Hall_density_per_atom": 0.124, "Hall_mobility_for_each_nm_of_path_cm2_V_s": 2.58}, "HSE06": {"sign": "as of holes", "Hall_density_1e22_per_cm3": 0.557, "Hall_density_per_atom": 0.128, "Hall_mobility_for_each_nm_of_path_cm2_V_s": 2.56}, "r²SCAN with spin–orbit coupling": {"sign": "as of holes", "Hall_density_1e22_per_cm3": 0.683, "Hall_density_per_atom": 0.157, "Hall_mobility_for_each_nm_of_path_cm2_V_s": 2.31}}, "by_band_in_r²SCAN_for_equal_paths": {"about": "The bands near the Fermi level, upwards in energy, but for those with next to no part. Two that a screw axis sticks together on a face of the zone count as one.", "bands": [{"percent_of_the_conductivity": 0.0, "part_of_the_mean_Hall_coefficient_1e-10_m3_C": 0.01}, {"percent_of_the_conductivity": 55.5, "part_of_the_mean_Hall_coefficient_1e-10_m3_C": 20.3}, {"percent_of_the_conductivity": 38.4, "part_of_the_mean_Hall_coefficient_1e-10_m3_C": -7.29}, {"percent_of_the_conductivity": 6.2, "part_of_the_mean_Hall_coefficient_1e-10_m3_C": -2.65}]}, "magnetoresistance": {"about": "The rise of the resistivity in a field, in % and to no finer than 0.001, for equal paths. It depends only on the field times the path. A mean is over fields and currents along x, y and z. These values have no lab check.", "transverse_mean": {"r²SCAN": {"100 T nm": 2.1, "1000 T nm": 63.0}, "PBEsol": {"100 T nm": 2.4, "1000 T nm": 67.0}, "LAK": {"100 T nm": 1.4, "1000 T nm": 57.0}, "HSE06": {"100 T nm": 1.5, "1000 T nm": 59.0}, "r²SCAN with spin–orbit coupling": {"100 T nm": 1.9, "1000 T nm": 63.0}}, "longitudinal_mean": {"r²SCAN": {"100 T nm": 0.28, "1000 T nm": 4.9}, "PBEsol": {"100 T nm": 0.39, "1000 T nm": 5.7}, "LAK": {"100 T nm": 0.22, "1000 T nm": 5.2}, "HSE06": {"100 T nm": 0.19, "1000 T nm": 4.3}, "r²SCAN with spin–orbit coupling": {"100 T nm": 0.22, "1000 T nm": 4.9}}, "in_r²SCAN_at_100_T_nm": {"field along x": {"current along x": 0.31, "current along y": 1.4, "current along z": 0.93}, "field along y": {"current along x": 1.4, "current along y": 0.31, "current along z": 0.93}, "field along z": {"current along x": 3.8, "current along y": 3.8, "current along z": 0.22}}}, "Fermi_surface": {"r²SCAN": {"rho_lambda_1e-16_ohm_m2": {"along a": 37.2, "along c": 43.6, "mean": 39.1}, "mean_speed_1e5_m_s": 6.5, "ballistic_conductance_1e15_S_m2": {"(001)": 0.169, "(100)": 0.193, "(110)": 0.198, "(101)": 0.193, "(111)": 0.199}}, "PBEsol": {"rho_lambda_1e-16_ohm_m2": {"along a": 30.5, "along c": 34.9, "mean": 31.8}, "mean_speed_1e5_m_s": 6.47, "ballistic_conductance_1e15_S_m2": {"(001)": 0.205, "(100)": 0.233, "(110)": 0.242, "(101)": 0.234, "(111)": 0.244}}, "LAK": {"rho_lambda_1e-16_ohm_m2": {"along a": 42.8, "along c": 50.0, "mean": 45.0}, "mean_speed_1e5_m_s": 6.4, "ballistic_conductance_1e15_S_m2": {"(001)": 0.149, "(100)": 0.168, "(110)": 0.171, "(101)": 0.169, "(111)": 0.172}}, "HSE06": {"rho_lambda_1e-16_ohm_m2": {"along a": 41.6, "along c": 48.6, "mean": 43.7}, "mean_speed_1e5_m_s": 6.99, "ballistic_conductance_1e15_S_m2": {"(001)": 0.152, "(100)": 0.173, "(110)": 0.177, "(101)": 0.173, "(111)": 0.177}}, "r²SCAN with spin–orbit coupling": {"rho_lambda_1e-16_ohm_m2": {"along a": 37.8, "along c": 43.6, "mean": 39.5}, "mean_speed_1e5_m_s": 6.45, "ballistic_conductance_1e15_S_m2": {"(001)": 0.168, "(100)": 0.19, "(110)": 0.195, "(101)": 0.191, "(111)": 0.196}}}, "at_0_K": {"Hall_coefficient_1e-10_m3_C": {"r²SCAN": {"equal_mean_free_paths": {"field along a": 14.8, "field along c": 3.02, "mean": 10.9}, "equal_relaxation_times": {"field along a": 5.87, "field along c": -5.22, "mean": 2.17}}, "LAK": {"equal_mean_free_paths": {"field along a": 17.3, "field along c": -2.45, "mean": 10.7}, "equal_relaxation_times": {"field along a": 10.1, "field along c": -8.02, "mean": 4.08}}, "HSE06": {"equal_mean_free_paths": {"field along a": 17.5, "field along c": 0.095, "mean": 11.7}, "equal_relaxation_times": {"field along a": 9.32, "field along c": -7.51, "mean": 3.71}}}, "largest_change_of_a_component_with_finer_meshes_and_sheets_in_r²SCAN": {"equal_mean_free_paths": {"1e-10_m3_C": 0.03, "percent_of_the_largest_component": 0.2}, "equal_relaxation_times": {"1e-10_m3_C": 0.011, "percent_of_the_largest_component": 0.2}}}, "copper_calculated_likewise": {"Hall_coefficient_at_295_K_1e-10_m3_C": {"with_the_phonons'_scattering": {"r²SCAN": -0.399, "PBEsol": -0.389, "RPBE": -0.477}, "equal_mean_free_paths": {"r²SCAN": -0.357, "PBEsol": -0.358, "LAK": -0.35, "HSE06": -0.375}, "equal_relaxation_times": {"r²SCAN": -0.452, "PBEsol": -0.453, "LAK": -0.444, "HSE06": -0.472}}, "transverse_magnetoresistance_at_100_T_nm_percent": {"r²SCAN": 0.027, "PBEsol": 0.027, "LAK": 0.027, "HSE06": 0.028}}, "structure_in_r²SCAN": {"conventional_cell": {"lengths_A": [4.1439, 4.1439, 13.4171], "angles_deg": [90.0, 90.0, 90.0]}, "primitive_vectors_A": [[-2.072, 2.072, 6.7085], [2.072, -2.072, 6.7085], [2.072, 2.072, -6.7085]], "fractional_sites": [["Ba", 0.0, 0.0, 0.0], ["Al", 0.75, 0.25, 0.5], ["Al", 0.25, 0.75, 0.5], ["Si", 0.3595, 0.3595, 0.0], ["Si", 0.6405, 0.6405, 0.0]]}, "notes_on_the_results": {"doubts": ["For a field along at least one axis, the Hall coefficient's sign depends on the scattering."]}, "run_times": ["r²SCAN relaxation of the crystal, with a search for lower electronic states, in our DFT code (5 atoms): 187 s on 32 vCPUs (AMD EPYC).", "r²SCAN Fermi sheets at 295 K, with their orbits in a magnetic field, in our DFT code (5 atoms): 160 s on 16 vCPUs (Intel Xeon).", "r²SCAN Fermi sheets at 0 K, with their orbits in a magnetic field, in our DFT code, 2 runs (5 atoms): 14 to 52 s each on 16 vCPUs (AMD EPYC, Intel Xeon).", "PBEsol Fermi sheets at 295 K, with their orbits in a magnetic field, in our DFT code (5 atoms): 162 s on 16 vCPUs (AMD EPYC).", "LAK Fermi sheets at 295 K, with their orbits in a magnetic field, in our DFT code (5 atoms): 79 s on 16 vCPUs (Intel Xeon).", "LAK Fermi sheets at 0 K, with their orbits in a magnetic field, in our DFT code (5 atoms): 23 s on 16 vCPUs (Intel Xeon).", "HSE06 Fermi sheets at 295 K, with their orbits in a magnetic field, in our DFT code (5 atoms): 86 s on 16 vCPUs (Intel Xeon).", "HSE06 Fermi sheets at 0 K, with their orbits in a magnetic field, in our DFT code (5 atoms): 31 s on 16 vCPUs (Intel Xeon).", "r²SCAN with spin–orbit coupling Fermi sheets at 295 K, with their orbits in a magnetic field, in our DFT code (5 atoms): 207 s on 16 vCPUs (Intel Xeon)."]}